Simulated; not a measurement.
{"formula": "HfNbSb", "space_group": "Pmmn", "property": "orbital make-up of the electronic states", "method": {"name": "r²SCAN, with Löwdin's projections of the states", "program": "our DFT code", "known_error": "In our tests on 61 crystals, our DFT code and VASP agreed within 0.05 eV on a centre and 1 point on a share nine times in ten, but another choice of orbitals often changes a share by 10 to 60% of itself, and typically moves a centre by 0.1 eV, or by 0.3 for an early metal's d and 0.7 for a metal's p."}, "notes": ["Our DFT code projects the states on free atoms' orbitals, made orthogonal by Löwdin's method, and our own script averages over energy, so counts and shares are approximate.", "A shell's centre is the mean energy of the middle 80% of its filled states, over all its element's atoms, and its marks are the means around their 10% and 90% points. Its count includes its share of the bonds, so a formally empty shell has one too.", "Energies are from the Fermi level, and states are counted down to −17 eV. A shell may have gaps between its marks, so its centre is a mean and needn't be a level. Weight in a distant band can pull a mark far out, and the centre too.", "Densities of states are of both spins, and are converged to about 5%, except beside narrow peaks and in dips. Those at the Fermi level are averaged over about 0.1 eV, so beside a steep edge they take in its tail.", "The rest of the states lies in shells that aren't named, such as most elements' outer s, or in no orbital, as between the atoms. Most metals' empty p shells aren't projected on, so their neighbours' counts and shares take in part of that weight.", "These states are calculated without spin–orbit coupling, which would split Hf 5d and Sb 5p."], "caution": "The crystal's structure or ground state is in some doubt; see the notes after the results.", "values": {"filled_shells": {"Hf 5d": {"electrons_per_atom": 3.2, "centre_eV": -2.37, "lower_mark_eV": -6.7, "upper_mark_eV": -0.5}, "Nb 4d": {"electrons_per_atom": 4.4, "centre_eV": -2.27, "lower_mark_eV": -5.2, "upper_mark_eV": -0.7}, "Sb 5s": {"electrons_per_atom": 1.4, "centre_eV": -10.83, "lower_mark_eV": -11.6, "upper_mark_eV": -8.3}, "Sb 5p": {"electrons_per_atom": 3.5, "centre_eV": -4.28, "lower_mark_eV": -6.0, "upper_mark_eV": -2.1}}, "states_at_the_fermi_level_per_eV_per_atom": 0.37, "mean_states_per_eV_per_atom_in_ranges_from_the_fermi_level": {"−1.5 to 0 eV": 0.65, "−0.3 to 0 eV": 0.42, "0 to 0.3 eV": 0.46, "0 to 1.5 eV": 0.61}, "shares_at_the_fermi_level_percent": {"Nb 4d": 45, "Hf 5d": 43, "Sb 5p": 5, "Sb 5s": 1, "the rest": 6}, "states_at_the_fermi_level_per_eV_per_atom_of_its_element": {"Hf 5d": 0.48, "Nb 4d": 0.5, "Sb 5s": 0.01, "Sb 5p": 0.052}}, "structure": {"origin_choice": 2, "cell": {"a": 3.68, "b": 4.412, "c": 7.596}, "sites": [["Hf", "2a", 0.25, 0.25, 0.1507], ["Nb", "2b", 0.25, 0.75, 0.5122], ["Sb", "2a", 0.25, 0.25, 0.7725]], "relaxed_in": "r²SCAN", "starting_structure": "a calculated one from the Alexandria database"}, "ground_state": {"method": "r²SCAN", "program": "our DFT code", "energy_above_hull_meV_per_atom": 20, "magnetic_order": "none"}, "notes_on_the_results": {"notes": ["Within 1.5 eV of the Fermi level the density of states, per eV and atom and averaged over about 0.1 eV, is highest (0.90) at −1.30 eV. It stays above half of that from −2.53 to −0.18 eV, which reaches beyond those 1.5 eV. Within 1.5 eV of the Fermi level it is lowest (0.35) at −0.05 eV.", "The remaining notes are on the crystal's structure and ground state.", "The crystal lies 20 meV per atom above another structure of this formula, one built by analogy with a form of HfNbP, in space group Pnma."]}, "run_times": {"this_property": ["Our DFT code, r²SCAN single point with density of states (6 atoms, 400 k-points, 2,430-point k-mesh for the density of states): 32 s on 16 vCPUs (Intel Xeon)."]}}